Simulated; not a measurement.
{"material": "amorphous SiO₂/largely crystalline HfO₂ with an oxide layer of Sn", "family": "dipole layers between amorphous silica and largely crystalline hafnia", "design": {"dopant": "Sn", "codopant": null, "share": 50}, "added_cations_1e14_per_cm2": {"Sn": 7.26}, "method": "Learned potentials made this structure. NEP89 quenched the two films, and PET-MAD relaxed them, and then, with every mass set to 25 u, melted the middle of the stack at 5000 K, held it at 3200 K for 4.5 ps, cooled it to 1400 K in 9 ps and then to 100 K, and relaxed it. r²SCAN at 500 eV (PAW, Γ point, dipole correction) then relaxed it for up to 12 steps, towards 0.12 eV/Å. Atoms tagged 0 stayed where the potentials put them, and those tagged 2 moved as one body. The undoped stacks' and crystalline oxides' values were calculated beforehand in the DFT code, with the same PAW files. A threshold shift is the vacuum step of a blank, which is the same stack with a layer of HfO₂, less this stack's.", "check_against_measurements": "This method missed its check: for six elements, differences between mean shifts were 0.32 V off, where 0.25 was allowed and predicting no change gives 0.44. That supports a large change's direction, and not its size. The other quantities are unchecked. No measured shift was compared for Sn.", "limits": "There is no silicon channel, gate metal or fixed charge, and the layer was put at the interface by hand. The potentials have no explicit long-range electrostatics. PET-MAD's energies favour large dipoles more than r²SCAN's do, so it probably exaggerates differences between layers. The slab's free faces can set its gap. The melt's height is fixed by an assumed volume for each oxide, which the added thickness mostly repeats.", "note": "This is one small glass. Its step scatters from glass to glass by 0.6 to 1.2 V, depending on the layer, so only the mean of many is a prediction. A state's shares are as the DFT code divides it among the atoms, and another division would give other shares.", "zero_of_the_shifts": "The blank only adds HfO₂ to HfO₂, which should shift nothing, yet its vacuum step lies 0.26 ± 0.05 V from that of the stack with no layer, for an unknown cause. So the zero of these shifts is unsure by about that much, and those from the blank were mostly more negative than the measured ones. This layer's mean shift is negative from the blank and positive from the stack with no layer, so the calculation doesn't show which way it moves a threshold.", "threshold_shift_of_all_cells_V": {"mean": -0.005, "standard_error": 0.066, "cells": 121, "mean_from_the_stack_with_no_layer": 0.246}, "r2SCAN": {"vacuum_step_hafnia_less_silica_eV": -1.756, "slab_gap_eV": 2.455, "highest_filled_state_shares": {"O": 0.96, "Si": 0.0, "Hf": 0.03, "Sn": 0.01}, "lowest_empty_state_shares": {"O": 0.57, "Si": 0.04, "Hf": 0.01, "Sn": 0.37}, "threshold_shift_V": -0.247, "largest_force_left_eV_per_angstrom": 0.112, "dopants": {"Sn": {"effective_coordination_number": 4.96, "oxygen_bond_angstrom": 2.038, "share_of_its_oxygens_on_Si": 0.6, "share_of_its_oxygens_on_Hf": 0.4}}, "Si_O_Si_bridges": 39, "oxygens_on_one_Si": 19, "O_O_bonds": 0}, "structure_from_the_learned_potentials": {"cell_angstrom": [10.5, 10.5, 30.0], "elements": "O O Si O Si Si Si O O O O Si O O O O O O O Si O Si O Si O Si Si O O Si O Si O O O O O Si O O Si O Si Si O O Si O O O O Si Si O O O Si O Si O O O O O O O O Si O Si Si O Hf O O Hf O Hf O O Hf O Hf O O O O O Hf Hf O O Hf O O O O Hf O O Hf O O O O O O O Hf Hf O O O O Hf O Hf O Hf Hf O O Hf Hf Hf O O Hf O O Hf O Hf O O O O Hf O Hf O O O O O Sn O O Sn O Sn O O Sn O O Sn O Sn O O O O O Sn O O Sn", "tags": "011100011011011010010101011011011011110001000101111110110001100010011101221111111222212112211211212112111122122121222221122211212222211122112121111111111111111111111111", "positions_angstrom": [[1.367, 3.552, 9.263], [0.789, 3.677, 11.806], [6.852, 4.969, 9.811], [8.225, 2.037, 17.71], [2.68, 0.043, 7.468], [1.785, 3.06, 7.766], [7.221, 2.867, 6.151], [3.9, 8.513, 10.959], [8.987, 10.088, 11.152], [1.906, 1.447, 7.699], [6.366, 9.35, 11.592], [3.676, 2.118, 14.826], [5.672, 4.278, 8.855], [3.138, 6.085, 15.83], [5.376, 6.696, 13.244], [3.459, 10.0, 8.814], [3.146, 9.128, 18.956], [0.466, 3.497, 6.841], [2.461, 7.602, 8.793], [9.227, 0.493, 15.675], [6.526, 1.433, 5.75], [2.259, 4.694, 15.623], [8.234, 2.994, 7.504], [7.437, 10.211, 10.734], [9.153, 5.465, 6.774], [6.804, 6.41, 12.526], [6.89, 2.616, 11.541], [6.089, 9.77, 6.984], [7.006, 1.238, 10.777], [4.778, 9.496, 11.941], [8.081, 5.749, 9.092], [0.102, 10.075, 10.931], [0.671, 1.148, 10.818], [5.876, 3.805, 6.364], [1.641, 4.773, 14.131], [0.54, 9.174, 12.27], [6.389, 6.023, 10.985], [1.373, 2.675, 10.67], [10.291, 7.312, 8.087], [7.688, 7.738, 7.562], [4.943, 3.433, 7.675], [7.99, 7.524, 12.701], [8.811, 6.591, 7.894], [9.366, 3.856, 6.621], [3.839, 0.305, 6.32], [3.175, 2.222, 13.281], [5.399, 0.698, 6.716], [2.972, 2.497, 10.77], [9.732, 4.052, 13.865], [7.359, 5.097, 13.314], [6.028, 8.705, 18.602], [0.468, 4.702, 13.027], [8.155, 3.801, 13.801], [5.242, 8.067, 8.774], [7.539, 3.748, 10.609], [6.568, 6.238, 18.366], [3.756, 8.474, 9.345], [8.5, 3.417, 5.232], [6.584, 8.789, 8.151], [5.333, 2.943, 11.845], [0.122, 6.193, 12.525], [1.533, 9.385, 7.171], [3.312, 3.668, 7.464], [7.314, 9.8, 9.2], [5.256, 1.976, 14.788], [0.505, 9.265, 9.564], [5.182, 1.82, 7.907], [5.594, 7.496, 17.545], [9.822, 7.452, 15.278], [3.996, 2.033, 11.904], [1.046, 8.33, 8.35], [3.242, 3.432, 15.649], [8.472, 9.577, 23.234], [4.974, 0.513, 24.761], [5.71, 3.771, 17.126], [1.529, 0.053, 19.501], [2.581, 6.355, 20.172], [4.984, 5.12, 19.409], [8.398, 9.333, 20.981], [5.004, 9.369, 21.056], [10.354, 2.686, 20.683], [10.22, 5.445, 22.952], [1.468, 4.326, 23.238], [3.222, 0.189, 22.949], [3.221, 5.437, 22.943], [0.059, 1.423, 18.898], [10.222, 0.194, 22.941], [6.794, 4.059, 19.519], [1.452, 5.178, 19.084], [6.722, 6.913, 24.334], [1.47, 0.511, 24.762], [2.846, 0.864, 15.468], [4.892, 0.156, 19.081], [1.468, 2.953, 24.712], [7.717, 3.606, 15.368], [8.111, 6.779, 20.886], [4.967, 2.955, 24.716], [8.544, 5.38, 19.488], [3.22, 2.911, 22.756], [10.128, 10.114, 14.572], [6.844, 2.448, 20.7], [8.469, 5.765, 24.768], [4.528, 8.506, 16.474], [1.491, 3.999, 21.005], [10.448, 6.108, 20.147], [1.496, 9.071, 21.05], [10.221, 8.168, 22.755], [6.721, 8.166, 22.751], [6.686, 8.157, 20.567], [10.222, 6.915, 24.34], [4.972, 5.764, 24.757], [5.161, 6.787, 20.648], [10.222, 2.918, 22.754], [8.671, 4.052, 21.137], [3.222, 6.91, 24.331], [3.222, 8.162, 22.747], [10.223, 1.661, 24.336], [6.723, 0.194, 22.944], [6.722, 1.659, 24.339], [3.211, 2.681, 20.6], [8.704, 1.53, 20.743], [8.473, 0.512, 24.762], [1.471, 9.576, 23.233], [3.222, 1.66, 24.34], [9.951, 7.984, 20.59], [4.788, 4.093, 21.145], [8.471, 8.207, 24.708], [3.394, 7.985, 20.685], [4.971, 8.205, 24.705], [8.474, 2.953, 24.71], [4.971, 4.322, 23.237], [6.722, 5.441, 22.946], [8.472, 4.328, 23.239], [3.1, 1.233, 19.056], [1.274, 9.376, 16.93], [8.891, 7.456, 18.617], [1.474, 8.205, 24.706], [4.973, 9.576, 23.233], [4.969, 1.618, 20.657], [8.757, 0.385, 18.988], [1.474, 5.764, 24.763], [2.372, 8.221, 14.866], [6.716, 2.915, 22.759], [1.115, 6.914, 17.853], [10.309, 9.411, 19.169], [6.962, 5.134, 16.555], [10.297, 1.73, 15.911], [4.221, 6.713, 18.117], [1.576, 10.026, 15.007], [8.782, 4.991, 17.337], [9.854, 7.842, 13.316], [1.496, 1.393, 21.025], [6.197, 6.91, 16.032], [9.85, 3.229, 17.125], [5.344, 0.802, 17.356], [1.138, 4.407, 16.84], [4.369, 7.643, 14.6], [4.346, 0.503, 11.605], [2.716, 7.832, 17.137], [9.043, 9.99, 17.0], [10.211, 3.921, 19.012], [3.24, 4.05, 19.022], [6.842, 0.624, 19.534], [4.468, 9.273, 13.495], [10.029, 8.153, 17.156], [7.766, 0.872, 15.205], [7.77, 2.538, 12.898], [6.498, 1.992, 16.336]]}, "structure_after_r2SCAN": {"cell_angstrom": [10.5, 10.5, 30.0], "elements": "O O Si O Si Si Si O O O O Si O O O O O O O Si O Si O Si O Si Si O O Si O Si O O O O O Si O O Si O Si Si O O Si O O O O Si Si O O O Si O Si O O O O O O O O Si O Si Si O Hf O O Hf O Hf O O Hf O Hf O O O O O Hf Hf O O Hf O O O O Hf O O Hf O O O O O O O Hf Hf O O O O Hf O Hf O Hf Hf O O Hf Hf Hf O O Hf O O Hf O Hf O O O O Hf O Hf O O O O O Sn O O Sn O Sn O O Sn O O Sn O Sn O O O O O Sn O O Sn", "tags": "011100011011011010010101011011011011110001000101111110110001100010011101221111111222212112211211212112111122122121222221122211212222211122112121111111111111111111111111", "positions_angstrom": [[1.367, 3.552, 9.263], [0.87, 3.628, 11.795], [6.872, 4.94, 9.794], [8.39, 1.888, 17.587], [2.68, 0.043, 7.468], [1.785, 3.06, 7.766], [7.221, 2.867, 6.151], [3.91, 8.484, 10.957], [9.015, 10.051, 11.169], [1.906, 1.447, 7.699], [6.41, 9.286, 11.59], [3.795, 2.033, 14.746], [5.672, 4.278, 8.855], [3.281, 6.005, 15.744], [5.458, 6.626, 13.211], [3.459, 10.0, 8.814], [3.308, 8.936, 18.843], [0.466, 3.497, 6.841], [2.461, 7.602, 8.793], [9.335, 0.353, 15.582], [6.526, 1.433, 5.75], [2.406, 4.615, 15.532], [8.234, 2.994, 7.504], [7.468, 10.168, 10.738], [9.153, 5.465, 6.774], [6.898, 6.368, 12.508], [6.941, 2.58, 11.495], [6.089, 9.77, 6.984], [7.029, 1.19, 10.765], [4.823, 9.452, 11.92], [8.081, 5.749, 9.092], [0.128, 10.059, 10.93], [0.7, 1.127, 10.809], [5.876, 3.805, 6.364], [1.762, 4.734, 14.062], [0.603, 9.122, 12.22], [6.441, 5.972, 10.99], [1.418, 2.638, 10.644], [10.291, 7.312, 8.087], [7.688, 7.738, 7.562], [4.943, 3.433, 7.675], [8.075, 7.489, 12.673], [8.811, 6.591, 7.894], [9.366, 3.856, 6.621], [3.839, 0.305, 6.32], [3.234, 2.136, 13.224], [5.399, 0.698, 6.716], [3.02, 2.438, 10.704], [9.841, 4.0, 13.856], [7.469, 5.065, 13.305], [6.197, 8.546, 18.5], [0.561, 4.663, 12.997], [8.266, 3.749, 13.733], [5.242, 8.067, 8.774], [7.575, 3.702, 10.543], [6.728, 6.075, 18.284], [3.756, 8.474, 9.345], [8.5, 3.417, 5.232], [6.584, 8.789, 8.151], [5.384, 2.903, 11.812], [0.192, 6.142, 12.482], [1.533, 9.385, 7.171], [3.312, 3.668, 7.464], [7.314, 9.8, 9.2], [5.373, 1.866, 14.682], [0.505, 9.265, 9.564], [5.182, 1.82, 7.907], [5.756, 7.344, 17.448], [9.956, 7.344, 15.225], [4.05, 1.984, 11.841], [1.046, 8.33, 8.35], [3.412, 3.375, 15.542], [8.642, 9.361, 23.107], [5.144, 0.297, 24.634], [5.846, 3.638, 17.046], [1.689, -0.131, 19.371], [2.76, 6.159, 20.054], [5.14, 4.925, 19.283], [8.55, 9.133, 20.864], [5.183, 9.164, 20.928], [10.516, 2.486, 20.561], [10.39, 5.229, 22.826], [1.638, 4.11, 23.111], [3.392, -0.027, 22.822], [3.391, 5.221, 22.816], [0.223, 1.242, 18.774], [10.392, -0.022, 22.814], [6.964, 3.88, 19.401], [1.616, 4.996, 18.981], [6.892, 6.697, 24.208], [1.64, 0.295, 24.635], [2.967, 0.802, 15.437], [5.073, -0.023, 18.96], [1.638, 2.737, 24.585], [7.81, 3.469, 15.278], [8.292, 6.565, 20.795], [5.137, 2.739, 24.589], [8.705, 5.19, 19.382], [3.39, 2.695, 22.629], [10.263, 9.974, 14.506], [7.007, 2.264, 20.578], [8.639, 5.549, 24.641], [4.68, 8.368, 16.404], [1.65, 3.807, 20.871], [10.61, 5.919, 20.026], [1.667, 8.875, 20.922], [10.391, 7.952, 22.628], [6.891, 7.95, 22.624], [6.865, 7.927, 20.449], [10.392, 6.699, 24.213], [5.141, 5.548, 24.63], [5.328, 6.582, 20.541], [10.392, 2.702, 22.627], [8.84, 3.844, 21.011], [3.392, 6.694, 24.204], [3.391, 7.946, 22.62], [10.393, 1.445, 24.209], [6.893, -0.022, 22.817], [6.892, 1.443, 24.212], [3.379, 2.48, 20.473], [8.87, 1.333, 20.628], [8.643, 0.296, 24.635], [1.641, 9.36, 23.106], [3.392, 1.444, 24.213], [10.114, 7.79, 20.486], [4.963, 3.884, 21.01], [8.641, 7.991, 24.581], [3.574, 7.786, 20.569], [5.141, 7.989, 24.578], [8.643, 2.737, 24.583], [5.141, 4.106, 23.11], [6.892, 5.225, 22.819], [8.642, 4.112, 23.113], [3.266, 1.033, 18.942], [1.426, 9.288, 16.914], [9.021, 7.287, 18.533], [1.644, 7.989, 24.579], [5.143, 9.36, 23.106], [5.131, 1.42, 20.541], [8.908, 0.218, 18.869], [1.644, 5.548, 24.636], [2.468, 8.148, 14.826], [6.886, 2.699, 22.632], [1.265, 6.77, 17.755], [10.453, 9.222, 19.06], [7.108, 4.992, 16.471], [10.43, 1.582, 15.797], [4.387, 6.556, 18.026], [1.702, 9.953, 15.005], [8.942, 4.832, 17.22], [9.947, 7.793, 13.278], [1.656, 1.198, 20.902], [6.37, 6.769, 15.958], [10.009, 3.078, 17.009], [5.492, 0.638, 17.23], [1.295, 4.276, 16.74], [4.445, 7.568, 14.541], [4.41, 0.456, 11.56], [2.868, 7.709, 17.093], [9.171, 9.841, 16.897], [10.368, 3.737, 18.889], [3.4, 3.852, 18.899], [7.004, 0.486, 19.389], [4.522, 9.22, 13.474], [10.179, 8.014, 17.103], [7.882, 0.725, 15.091], [7.88, 2.509, 12.81], [6.623, 1.857, 16.222]]}, "run_times": ["melt and quench of 2 cells with the learned potential PET-MAD, 64 runs (168 atoms): 2,210 to 6,397 s each on 4 vCPUs (AMD EPYC, Intel Xeon).", "r²SCAN relaxation, 126 runs (168 atoms): 108 to 1,826 s each on 16 vCPUs (AMD EPYC, Intel Xeon).", "HSE06 single point, 4 runs (168 atoms): 455 to 894 s each on 16 vCPUs (AMD EPYC, Intel Xeon)."]}